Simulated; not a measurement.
{"formula": "Ba3ZnRu2O9", "space_group": "P6_3/mmc", "property": "effective masses", "method": {"name": "r²SCAN without spin–orbit coupling or phonons, as the bare bands' conductivity masses, averaged over each edge's carriers at 300 K", "program": "The DFT code and BoltzTraP2 26.3.1", "known_error": "We have no test on magnets or on bands as narrow as its electrons' and holes', whose masses depend strongly on the functional, and whose real carriers often hop as small polarons."}, "notes": ["A carrier's mass is the harmonic mean over directions.", "The distance to the next band is the least at one k-point, among the states within 0.1 eV of the edge.", "The moments are held in their order, which a real crystal may have lost at 300 K. Another order, even of nearly the same energy, can halve or double a heavy mass.", "The remaining notes are on the crystal's structure and ground state.", "r²SCAN can choose the wrong magnetic order, or give one to a crystal that really has none."], "caution": "Some of these results are doubtful; see the notes after them.", "values": {"electron_mass_mₑ": 3.6, "electron_masses_by_direction_mₑ": {"in the ab plane": 2.9, "along c": 7.8}, "electron_density_of_states_mass_mₑ": 7.4, "effective_density_of_conduction_states_at_300_K_per_cm3": 5.1e+20, "conduction_bottom_at": "M", "distance_to_the_next_conduction_band_of_its_spin_eV": 0.0, "hole_mass_mₑ": 5.9, "hole_masses_by_direction_mₑ": {"in the ab plane": 8.7, "along c": 3.5}, "hole_density_of_states_mass_mₑ": 9.3, "effective_density_of_valence_states_at_300_K_per_cm3": 7.1e+20, "valence_top_at": "M", "distance_to_the_next_valence_band_of_its_spin_eV": 0.0}, "structure": {"cell": {"a": 5.779, "c": 14.187}, "sites": [["Ba", "2b", 0, 0, 0.25], ["Ba", "4f", "1/3", "2/3", 0.0898], ["Zn", "2a", 0, 0, 0], ["Ru", "4f", "1/3", "2/3", 0.654], ["O", "6h", 0.5164, 0.0328, 0.25], ["O", "12k", 0.1716, 0.3432, 0.5838]], "relaxed_in": "r²SCAN", "starting_structure": "a calculated one from the Materials Project"}, "ground_state": {"method": "r²SCAN", "program": "dft", "energy_above_hull_meV_per_atom": 0, "magnetic_order": "antiferromagnetic"}, "notes_on_the_results": {"notes": ["The gap of these bands, 1.40 eV, is well under HSE06's, 2.71, so their edges may be other states than the real ones, or have other shapes.", "The remaining notes are on the crystal's structure and ground state.", "Against the structure on which the magnetic orders were first compared, the lowest one's relaxation strains the crystal by up to 1.9% and shifts atoms by up to 0.11 Å.", "Without a U, the gap in r²SCAN of a compound with moments on an open d shell can be several times too narrow.", "The ground state leaves out spin–orbit coupling, which is strong on Ru, and can change or remove the moments, and with them the order and any gap."]}, "run_times": {"this_property": ["r²SCAN single point with band energies, 5 runs (30 atoms, 147 k-points, spin-polarised): from 28 s (bands at 16 k-points) to 3.8 min (bands at 320 k-points) on 16 vCPUs (AMD EPYC), summing to 10 min.", "BoltzTraP2, band interpolation and Boltzmann transport (30 atoms, 24 bands, 170 irreducible k-points): 8 s on 4 vCPUs (AMD EPYC).", "Together these used 2.7 vCPU-hours."]}}